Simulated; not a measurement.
{"formula": "CaMg2N2", "space_group": "P-3m1", "property": "phonon spectrum", "method": {"name": "harmonic phonons by finite displacements in r²SCAN", "program": "The DFT code for the forces and phonopy 4.13 for the interpolation, with our own scripts for the force constants and sums", "known_error": "In our tests of r²SCAN on insulators without moments, the highest optical frequency at Γ, without any longitudinal shift, was typically 1.3% from the measured one (91 crystals) and the entropy at 298 K 1.2% (62), with nine in ten within about 6 and 4%, but one soft polar mode was 30% too low."}, "notes": ["The force constants are from frozen waves at 8 distinct wavevectors, on a superlattice that is at least 12 Å across.", "The LO–TO splitting is from Born charges and ε∞ found by perturbation theory with r²SCAN.", "The optical frequencies at Γ are without the shift of the longitudinal modes.", "The sums over the modes are given whether or not the crystal survives to each temperature, and leave out anharmonicity and thermal expansion.", "An instability between the calculated wavevectors could be missed, as could a weak one to a uniform strain.", "The Debye temperature is that of a Debye spectrum with the same mean frequency, and can lie far from the usual one, which rests on the sound waves.", "The dispersion's lines are in the reciprocal axes of the conventional cell, and run from Γ up to the wave that doubles the primitive cell. A point with * is interpolated, which is least sure for the lowest branches, and can make a real mode imaginary. At ζ = 0 the longitudinal modes have their shift for that direction.", "The remaining notes are on the crystal's structure and ground state.", "The gap in r²SCAN is typically 20 to 30% too narrow, by our tests."], "structure": {"cell": {"a": 3.53, "c": 6.056}, "sites": [["Ca", "1a", 0, 0, 0], ["Mg", "2d", "1/3", "2/3", 0.3598], ["N", "2d", "1/3", "2/3", 0.7331]], "relaxed_in": "r²SCAN", "starting_structure": "a calculated one from the Materials Project"}, "values": {"has_imaginary_modes": false, "highest_frequency_cm-1": 657, "optical_frequencies_at_gamma_cm-1": [188, 188, 265, 282, 282, 345, 404, 477, 477, 480, 480, 517], "highest_longitudinal_frequency_at_gamma_cm-1": 657, "frequencies_at_zone_boundary_cm-1": {"L": [135, 150, 228, 237, 275, 294, 333, 356, 369, 430, 466, 478, 486, 547, 547], "A": [136, 136, 138, 138, 208, 209, 280, 280, 404, 471, 471, 486, 486, 524, 567], "M": [168, 173, 202, 203, 272, 326, 333, 361, 399, 432, 443, 467, 476, 535, 568]}, "dispersion_cm-1": {"(ζ, 0, 0)": {"ζ = 0": [0, 0, 0, 188, 221, 265, 282, 282, 345, 404, 477, 480, 480, 517, 657], "ζ = 1/8*": [70, 73, 121, 188, 219, 267, 296, 302, 347, 387, 476, 480, 499, 508, 650], "ζ = 1/4": [125, 136, 195, 205, 229, 275, 309, 324, 355, 403, 473, 479, 482, 520, 630], "ζ = 3/8*": [159, 169, 197, 202, 272, 305, 316, 350, 377, 439, 450, 469, 477, 522, 597], "ζ = 1/2": [168, 173, 202, 203, 272, 326, 333, 361, 399, 432, 443, 467, 476, 535, 568]}, "(ζ, ζ, 0)": {"ζ = 0": [0, 0, 0, 188, 221, 265, 282, 282, 345, 404, 477, 480, 480, 517, 657], "ζ = 1/6*": [110, 180, 202, 204, 246, 279, 305, 344, 359, 410, 467, 477, 488, 518, 619], "ζ = 1/4": [130, 171, 192, 279, 289, 295, 323, 376, 396, 419, 435, 487, 500, 507, 576], "ζ = 1/3*": [128, 179, 179, 297, 297, 310, 365, 365, 412, 412, 415, 496, 516, 516, 541], "ζ = 1/2": [168, 173, 202, 203, 272, 326, 333, 361, 399, 432, 443, 467, 476, 535, 568]}, "(0, 0, ζ)": {"ζ = 0": [0, 0, 0, 188, 188, 282, 282, 345, 370, 477, 477, 480, 480, 517, 568], "ζ = 1/8*": [39, 39, 55, 185, 185, 282, 282, 327, 381, 476, 476, 482, 482, 518, 568], "ζ = 1/4*": [76, 76, 108, 176, 176, 281, 281, 293, 394, 473, 473, 484, 484, 520, 568], "ζ = 3/8*": [109, 109, 160, 160, 160, 254, 281, 281, 402, 472, 472, 486, 486, 523, 567], "ζ = 1/2": [136, 136, 138, 138, 208, 209, 280, 280, 404, 471, 471, 486, 486, 524, 567]}}, "density_of_states": {"bin_width_cm-1": 40, "percent_of_modes": [0, 0, 2, 7, 10, 7, 7, 10, 8, 8, 8, 12, 9, 6, 4, 2, 0]}, "mean_frequency_cm-1": 350, "mean_frequency_by_element_cm-1": {"Ca": 211, "Mg": 339, "N": 432}, "debye_temperature_of_the_mean_frequency_K": 672, "widest_gap_cm-1": 0, "zero_point_energy_meV_per_atom": 65.2, "vibrational_free_energy_meV_per_atom": {"50 K": 65, "100 K": 64, "200 K": 58, "298 K": 43, "600 K": -36, "1000 K": -198}, "vibrational_entropy_J_per_K_mol_atoms": {"50 K": 0.5, "100 K": 2.9, "200 K": 10.3, "298 K": 17.3, "600 K": 32.5, "1000 K": 44.7}, "isochoric_heat_capacity_J_per_K_mol_atoms": {"50 K": 1.5, "100 K": 6.4, "200 K": 15.1, "298 K": 19.4, "600 K": 23.3, "1000 K": 24.3}, "isochoric_specific_heat_at_298_K_J_per_g_K": 0.833, "mean_on_site_force_constant_N_per_m": {"Ca": 122, "Mg": 185, "N": 165}, "rms_displacement_along_one_axis_at_298_K_Å": {"Ca": 0.08, "Mg": 0.072, "N": 0.073}, "rms_displacement_along_one_axis_at_0_K_Å": {"Ca": 0.048, "Mg": 0.049, "N": 0.056}, "rms_displacement_by_axis_at_298_K_Å": {"Ca": {"c": 0.081, "perpendicular to c": 0.079}, "Mg": {"c": 0.073, "perpendicular to c": 0.072}, "N": {"c": 0.078, "perpendicular to c": 0.07}}}, "ground_state": {"method": "r²SCAN", "program": "dft", "energy_above_hull_meV_per_atom": 0, "magnetic_order": "none"}, "notes_on_the_results": {"notes": ["The zone's boundary is listed only where a wave doubles the cell. The softest mode there has 59% of its kinetic energy on Ca and 32% on Mg, and moves the atoms mostly perpendicular to c. Ca moves furthest.", "The spectrum has no gap wider than 6 cm⁻¹."]}, "run_times": {"this_property": ["r²SCAN single point, 23 runs: from 4 s (5 atoms, 288 k-points) to 23 s (10 atoms, 144 k-points) on 4 vCPUs (AMD EPYC), summing to 5.3 min.", "r²SCAN single point, 18 runs (20 atoms, 72 k-points): 10 to 14 s each on 16 vCPUs (AMD EPYC), summing to 3.5 min.", "r²SCAN DFPT permittivity and Born charges with their ground state (5 atoms, 288 k-points, further k-points of its own for the field's response): 12 s on 4 vCPUs (AMD EPYC).", "phonopy, phonon spectrum and thermal properties from given force constants (5 atoms): 2 s on 4 vCPUs (AMD EPYC).", "phonopy, phonon density of states from given force constants (5 atoms): 2 s on 4 vCPUs (AMD EPYC).", "phonopy, phonon dispersion from given force constants (5 atoms): 2 s on 4 vCPUs (AMD EPYC).", "Together these used 78 vCPU-minutes."]}}